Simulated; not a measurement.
{"material": "amorphous Ti₄₈Al₄₀Hf₁₂ oxide", "nominal_atomic_percent": {"Al": 14.29, "Hf": 4.29, "O": 64.29, "Ti": 17.14}, "how_its_cells_were_made": "The learned potential PET-MAD-S 1.6 cooled 6 melts of about 98 atoms (starting temperature 2900 to 3600 K) at 64 to 80 K/ps, with its pressure corrected to DFT's, to 45% of their starting temperature, and then to 300 K in a few ps. VASP, in r²SCAN+rVV10 without spin, then relaxed each glass's atoms and volume at 0 K. Springs kept the hot anions from pairing. So fast a quench leaves more disorder than a real glass has, and the composition may really crystallise or unmix.", "cell": "Number 6 of 6. One cell's values scatter about the glass's.", "atoms_in_the_cell": {"Al": 14, "Hf": 4, "O": 63, "Ti": 17}, "structure": {"method": "A learned potential's quench, last relaxed in r²SCAN+rVV10 by our DFT code.", "cubic_cell_side_angstrom": 10.43, "positions_angstrom": {"Al": [[3.06, 4.84, 9.95], [4.5, 2.81, 8.2], [2.48, 7.82, 8.65], [6.18, 4.24, 0.05], [9.56, 6.58, 4.24], [1.71, 3.67, 2.07], [9.07, 9.74, 0.62], [7.96, 6.32, 9.69], [8.57, 9.13, 5.4], [0.45, 10.26, 8.71], [6.86, 7.18, 3.66], [6.03, 10.34, 4.04], [1.16, 2.94, 8.22], [9.56, 7.05, 1.6]], "Hf": [[2.62, 3.69, 5.37], [4.06, 5.36, 2.89], [9.09, 0.91, 3.06], [4.97, 7.69, 10.21]], "O": [[6.29, 6.07, 10.22], [2.41, 9.26, 2.07], [10.06, 0.82, 1.24], [5.95, 8.13, 8.49], [0.09, 3.8, 1.4], [2.09, 4.4, 3.59], [9.92, 2.87, 8.99], [7.99, 8.17, 0.07], [2.13, 1.97, 1.98], [9.67, 8.44, 4.1], [4.37, 1.14, 0.08], [4.31, 3.46, 6.56], [8.16, 2.64, 3.11], [4.57, 3.53, 3.91], [5.8, 1.19, 2.75], [8.62, 4.05, 6.73], [5.81, 5.85, 4.06], [3.44, 7.24, 3.57], [7.85, 10.35, 4.32], [7.53, 9.39, 6.93], [9.98, 1.88, 4.88], [7.77, 0.04, 1.56], [7.67, 7.5, 5.25], [8.27, 6.7, 2.76], [9.55, 6.11, 0.12], [1.37, 4.46, 9.41], [4.12, 9.99, 4.12], [4.97, 8.04, 6.05], [3.67, 5.51, 5.32], [9.43, 4.81, 4.29], [5.11, 9.32, 1.0], [5.73, 4.37, 1.83], [1.23, 3.74, 6.67], [1.58, 0.29, 10.02], [6.62, 2.47, 0.52], [2.47, 1.64, 5.21], [6.67, 0.09, 9.28], [9.27, 10.06, 9.31], [8.22, 1.45, 7.18], [2.41, 9.9, 6.46], [6.31, 2.6, 8.12], [5.76, 0.64, 5.67], [8.15, 7.15, 8.12], [0.89, 8.56, 8.41], [6.16, 5.59, 6.88], [4.61, 4.07, 9.5], [2.93, 4.64, 1.25], [3.27, 6.57, 9.61], [2.78, 2.38, 8.7], [4.59, 6.96, 1.62], [1.73, 8.18, 4.86], [4.47, 0.92, 7.69], [0.73, 1.19, 7.55], [0.6, 0.05, 3.45], [6.02, 8.66, 3.36], [10.23, 8.68, 1.41], [10.14, 9.68, 6.22], [6.82, 3.44, 4.89], [0.42, 6.7, 2.84], [10.16, 6.75, 5.98], [2.41, 7.12, 7.04], [7.97, 4.4, 9.63], [3.57, 9.06, 9.2]], "Ti": [[7.75, 8.96, 8.8], [6.55, 0.79, 7.4], [0.92, 8.5, 3.2], [1.42, 0.44, 1.57], [0.79, 0.76, 5.76], [6.19, 0.76, 0.7], [3.76, 0.38, 5.76], [0.77, 8.02, 6.47], [8.76, 3.41, 4.96], [4.23, 8.68, 2.53], [6.2, 2.99, 3.0], [10.08, 4.31, 10.23], [3.36, 0.52, 9.27], [8.2, 3.06, 8.1], [5.51, 4.59, 5.53], [3.44, 7.34, 5.45], [6.55, 7.36, 6.87]]}}, "density": {"method": "The volume that VASP's r²SCAN+rVV10 gave after the learned potential's quench.", "known_error": "It was 4% from the measured density (root mean square) in 45 oxide glasses and dense films.", "g_per_cm3": 4.26}, "thermal_conductivity": {"method": "Calculated by the harmonic theory of Allen and Feldman, in r²SCAN+rVV10 without spin, by our plane-wave PAW DFT code. That relaxed the cell's atoms again at its volume, to 0.003 eV/Å, and found its force constants by perturbation theory, at 500 eV and Γ. They were interpolated to 4×4×4 wavevectors, with the long-ranged forces of the Born charges. A mode's diffusivity sums its couplings to the others by the heat flux, and we gave that sum's delta function a Gaussian's standard deviation of 1.4 meV, which is four spacings of the lower half of the modes. The modes have Bose–Einstein statistics, and the structure is frozen at every temperature. Anharmonicity, the long free paths of sound waves, any electrons' heat and a film's interfaces are left out.", "known_error": "It usually reads low, and it failed its check on films. For about 55 bulk oxide glasses at room temperature, it gave a median 0.8 of the measured value, and 0.65 to 1.1 for eight in ten. About a quarter of those were measured as diffusivities, which we multiplied by our own heat capacities. For 19 oxide and nitride films the median was 0.8 too, but that range was 0.5 to 1.6, and it predicted the changes between one laboratory's films no better than assuming none. In–Zn and In–Ga–Zn oxides read 0.45 to 0.75, and no oxide of Hf or Zr could be checked. Other temperatures are nearly unchecked, and the cold values can be much lower still, as Si₃N₄'s was at 100 K.", "at_300_k_w_per_m_k": 1.08, "along_x_y_and_z_at_300_k_w_per_m_k": [1.09, 1.09, 1.06], "by_temperature_w_per_m_k": {"100 K": 0.442, "150 K": 0.673, "200 K": 0.851, "250 K": 0.984, "300 K": 1.08, "400 K": 1.21, "500 K": 1.28, "600 K": 1.32}}, "dielectric_response": {"method": "Perturbation theory in r²SCAN+rVV10 by our DFT code, on a shifted 2×2×2 mesh, with the ions' part from the harmonic modes at Γ. One soft mode can dominate that part in a cell.", "known_error": "These weren't themselves checked against measurements. In 356 oxide cells both constants were a median 2% above those of a method in VASP, whose static constant erred by about 25% against measured oxides. That one was 1.6 to 1.8 times too high for five of nine films with much La or Zr, and only 0.4 to 0.6 of the four highest measured constants, those of Nb₂O₅, SrTa₂O₆, LaLuO₃ and a bismuth borate.", "electronic_dielectric_constant": 4.12, "static_dielectric_constant": 17.6, "mean_born_charges_e": {"Al": 3.1, "Hf": 4.84, "O": -2.24, "Ti": 4.6}}, "run_times": ["r²SCAN+rVV10 relaxation, perturbation theory with a field and Allen–Feldman sums in our DFT code (98 atoms): 486 s on 16 vCPUs (AMD EPYC)."]}